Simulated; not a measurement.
{"formula": "Au4AlSn", "space_group": "C2/m", "property": "electric field gradients and quadrupole couplings", "method": {"name": "r²SCAN", "program": "dft", "known_error": "These runs use's own PAW data, which differ from the ground state's."}, "notes": ["The gradients are for atoms at rest. Vzz is the tensor's principal value of largest size. A coupling is the size of eQVzz/h, for the isotope's tabulated quadrupole moment Q (Stone, IAEA, INDC(NDS)-0833, 2021). A site's number counts its element's sites in the structure's order.", "Spin–orbit coupling is left out, which can move the gradients at and beside Au and Sn. In our tests it moved some heavy elements' by next to nothing, and Bi's in Bi₂Se₃ by over half."], "caution": "Some of these results are doubtful; see the notes after them.", "values": {"sites": {"Au1": {"Vzz_1e21_V_per_m2": -12.3, "asymmetry": 0.46, "Vzz_axis": "towards a neighbouring Al", "isotope": "197Au", "quadrupole_coupling_size_MHz": 163, "highest_NQR_line_MHz": 84.1}, "Au2": {"Vzz_1e21_V_per_m2": -17.2, "asymmetry": 0.41, "Vzz_axis": "towards a neighbouring Au", "isotope": "197Au", "quadrupole_coupling_size_MHz": 228, "highest_NQR_line_MHz": 117}, "Al": {"Vzz_1e21_V_per_m2": -2.87, "asymmetry": 0.16, "isotope": "27Al", "quadrupole_coupling_size_MHz": 10.2, "highest_NQR_line_MHz": 3.03}, "Sn": {"Vzz_1e21_V_per_m2": -11.9, "asymmetry": 0.66}}}, "structure": {"cell": {"a": 5.246, "b": 5.054, "c": 8.367, "beta": 92.38}, "sites": [["Au", "4i", 0.0289, 0, 0.6804], ["Au", "4i", 0.4485, 0, 0.1556], ["Al", "2a", 0, 0, 0], ["Sn", "2d", 0, 0.5, 0.5]], "relaxed_in": "r²SCAN", "starting_structure": "a calculated one from the Alexandria database"}, "ground_state": {"method": "r²SCAN", "program": "dft", "energy_above_hull_meV_per_atom": 69, "magnetic_order": "none"}, "notes_on_the_results": {"notes": ["By Löwdin's projections in the DFT code, Au1's d orbitals hold 9.68 electrons, and dxy + dx²−y² − (dxz + dyz)/2 − dz² is +0.04, with z along the axis of Vzz; Au2's d orbitals hold 9.66 electrons, and dxy + dx²−y² − (dxz + dyz)/2 − dz² is +0.01, with z along the axis of Vzz. These counts move charge from anions to cations, so they compare only between sites with like neighbours, and to about 0.03 electron. A positive imbalance makes Vzz more positive, but uneven p orbitals, which aren't counted, often outweigh it.", "The gradient at Au1 and Au2 is less sure than the known error says. Those of linear gold(I) were 11 to 38% too small, and those of square-planar gold(III) up to 1.9 mm/s off, most of all where the measured one is near zero.", "At Al and Sn, a coarser mesh of k-points may change the gradient by up to a quarter, or by 0.04 × 10²¹ V/m² where it is small."]}, "run_times": {"this_property": ["r²SCAN single point with electric field gradients (6 atoms, 3,388 k-points): 40 s on 16 vCPUs (Intel Xeon).", "r²SCAN single point with electric field gradients on a coarser k-mesh as a check (6 atoms, 1,690 k-points): 82 s on 4 vCPUs (Intel Xeon).", "r²SCAN single point (6 atoms, 784 k-points): 38 s on 4 vCPUs (Intel Xeon).", "Together these used 19 vCPU-minutes."]}}